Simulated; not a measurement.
{"formula": "BaSr3Co4O12", "space_group": "P1", "property": "band gap and magnetic moments under pressure", "method": {"name": "r²SCAN+U (U = 2.3 eV on Co), from cells of slightly less and more volume with the shape and atoms relaxed, at 0 K", "program": "dft", "known_error": "In our tests of r²SCAN on nine mostly stiff crystals without moments, the gap's dE/d ln V was on average 1.0 eV from the measured one and its dE/dP 7 meV per GPa, though a soft crystal's error per GPa can be many times that, and those tests say nothing of a magnet's slopes."}, "notes": ["The remaining notes are on the crystal's structure and ground state.", "In our tests on oxides, the gap in r²SCAN with a U missed measured ones by 0.5 eV on average, and was about as often too wide as too narrow.", "r²SCAN+U can choose the wrong magnetic order, or give one to a crystal that really has none.", "With a U, an order of the d orbitals can distort a crystal far more than it really does."], "caution": "The crystal's structure or ground state is in some doubt; see the notes after the results.", "structure": {"cell": {"a": 4.857, "b": 5.493, "c": 9.394, "alpha": 90.08, "beta": 90.68, "gamma": 90.03}, "sites": [["Ba", "1a", 0, 0, 0], ["Sr", "1a", 0.012, 0.5001, 0.5017], ["Sr", "1a", 0.5037, 0.4985, 0.1692], ["Sr", "1a", 0.5166, 0.9992, 0.6674], ["Co", "1a", 0.1762, 0.4996, 0.8305], ["Co", "1a", 0.3529, 0.9995, 0.3407], ["Co", "1a", 0.6762, 0.4997, 0.8301], ["Co", "1a", 0.8533, 0.9998, 0.3405], ["O", "1a", 0.095, 0.2271, 0.2662], ["O", "1a", 0.1063, 0.772, 0.2662], ["O", "1a", 0.119, 0, 0.4923], ["O", "1a", 0.4082, 0.4998, 0.6797], ["O", "1a", 0.4323, 0.7233, 0.9081], ["O", "1a", 0.4355, 0.2757, 0.9077], ["O", "1a", 0.5893, 0.0002, 0.1886], ["O", "1a", 0.6078, 0.2251, 0.4153], ["O", "1a", 0.6177, 0.7742, 0.415], ["O", "1a", 0.9141, 0.7223, 0.7521], ["O", "1a", 0.9174, 0.277, 0.7519], ["O", "1a", 0.9365, 0.4999, 0.9828]], "relaxed_in": "r²SCAN+U (U = 2.3 eV on Co)", "starting_structure": "a calculated one from the Materials Project"}, "values": {"gap_slope_with_pressure_meV_per_GPa": -17.9, "gap_slope_with_log_volume_eV": 1.55, "least_direct_gap_slope_with_log_volume_eV": 1.53, "log_moment_slope_with_log_volume": 0.62, "hydrostatic_bulk_modulus_GPa": 86.8}, "ground_state": {"method": "r²SCAN+U", "program": "dft", "energy_above_hull_meV_per_atom": 8, "band_gap_eV": 1.54, "magnetic_order": "ferrimagnetic"}, "notes_on_the_results": {"notes": ["With 2% less and more volume (steps of 0.02 in ln V), and the shape and atoms relaxed, in the same magnetic order, the pressure changes by +1.82 and −1.65 GPa, which is a bulk modulus of 86.8 GPa. Each 1% of volume changes a by 0.27%, b by 0.39% and c by 0.33%, and the angles too.", "The r²SCAN+U gap changes by −33 meV when squeezed and by +29 meV when stretched, so dE/d ln V is 1.55 eV and dE/dP is −17.9 meV per GPa.", "The least direct gap changes by −31 meV when squeezed and by +30 meV when stretched, so its dE/d ln V is 1.53 eV and its dE/dP is −17.6 meV per GPa.", "The integral of the spin density's size, which is 0.26 μB per atom, changes by −1.21% when squeezed and by +1.26% when stretched, so d ln m/d ln V is 0.62.", "The remaining notes are on the crystal's structure and ground state.", "The crystal's relaxation moved far from the starting structure.", "The crystal's structure is within 0.1 Å of space group Pm.", "The crystal's relaxation began in space group Pmm2 with 20 atoms in the primitive cell, and didn't keep that symmetry.", "Its opposed Co moments are equal, as in an antiferromagnet, and it counts as ferrimagnetic only because no symmetry relates their sites.", "The pattern of the opposed spins is in doubt, since the order that was lowest in rougher runs seems to lack a change of structure by which the ground state gained."]}, "run_times": {"this_property": ["r²SCAN+U relaxation in a fixed cell, 11 runs (20 atoms, 150 k-points, spin-polarised): from 99 s (2 steps) to 4.9 min (8 steps) on 16 vCPUs (AMD EPYC), summing to 40 min.", "r²SCAN+U single point with band energies, 3 runs (20 atoms, 150 k-points, bands at 59 k-points, spin-polarised): 74 to 87 s each on 16 vCPUs (AMD EPYC), summing to 4.0 min.", "Together these used 12 vCPU-hours."]}}